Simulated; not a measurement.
{"formula": "PbHfO3", "space_group": "Pbam", "property": "the electronic and static permittivities, Born charges and optical vibrations at Γ", "method": {"name": "the dielectric response, starting from the crystal as relaxed in revPBE+D3", "program": "our DFT code", "run_in": "revPBE+D3", "as_run": ["Our DFT code calculated the response to a field and the vibrations at Γ by perturbation theory in revPBE+D3, for the relaxed crystal."], "by_quantity": ["birefringence: revPBE+D3, of the electrons alone, at long wavelengths; in size", "refractive index: revPBE+D3, of the electrons alone, at long wavelengths"], "in_general": "Perturbation theory gives the electronic permittivity and, except in most magnets, the Born charges. Where it can't take the ground state's functional, another stands in. Harmonic vibrations give the ions' part. Against measurements, r²SCAN's electronic permittivity was typically 5% off (HSE06's 2%), at worst 31% high or 66% low, and the top frequency 3%. Across 120 crystals, r²SCAN's static permittivity was typically 4% off below 20, and 21% above. Our DFT code gives the electrons' response and force constants. A repeat uses VASP. Our own scripts take slopes where runs give only forces or Berry phases, impose symmetry and sum rules, find the modes, and apply Gonze and Lee's formulas."}, "notes": ["Our DFT code calculated the response to a field and the vibrations at Γ by perturbation theory in revPBE+D3, for the relaxed crystal."], "caution": "Some of these results are doubtful; see the notes after them.", "structure": {"cell": {"a": 5.863, "b": 11.772, "c": 8.205}, "sites": [["Pb", "4g", 0.2167, 0.1291, 0], ["Pb", "4h", 0.2149, 0.1222, 0.5], ["Hf", "8i", 0.2439, 0.3754, 0.2504], ["O", "4e", 0, 0, 0.2948], ["O", "4f", 0, 0.5, 0.2754], ["O", "4g", 0.2114, 0.9063, 0], ["O", "4h", 0.2332, 0.8427, 0.5], ["O", "8i", 0.0231, 0.2413, 0.2172]], "relaxed_in": "revPBE+D3", "starting_structure": "a measured one from the Crystallography Open Database"}, "values": {"electronic_permittivity": 6.07, "static_permittivity": 92.9, "refractive_index": 2.463, "birefringence": 0.042, "lowest_optical_vibration_at_Γ_in_cm⁻¹": 10, "highest_vibration_at_Γ_without_the_longitudinal_shift_in_cm⁻¹": 784, "highest_vibration_at_Γ_with_the_longitudinal_shift_in_cm⁻¹": 784}, "notes_on_the_results": {"notes": ["Electronic permittivity ε∞, with the ions held: 5.97 along a, 6.18 along b and 6.05 along c, with a mean of 6.07. Well below the gap and above the vibrations, the mean gives a refractive index of 2.463, and the birefringence is 0.042.", "Born charges in e, as means over directions, with their range over an element's sites: Pb +3.52 to +3.59, Hf +5.70, O −3.11 to −3.07.", "Static permittivity, with the ions free and the cell held: 81.5 along a, 115 along b and 81.9 along c, with a mean of 92.9. Of the 86.9 that the ions add to the mean, 15.7 comes from the vibration at 66 cm⁻¹ (kinetic energy 46% Pb, 29% O and 24% Hf), 12.4 from that at 51 cm⁻¹ (76% Pb, 13% Hf and 11% O) and 10.3 from that at 57 cm⁻¹ (58% Pb, 32% O and 10% Hf). The lowest vibration that adds 0.1 or more is at 42 cm⁻¹ (88% Pb), and adds 6.50. The polar vibrations' mean frequency, weighted by what each adds and taken over inverse squares, is 68 cm⁻¹.", "Optical vibrations at Γ, without the longitudinal shift, run from 10 to 784 cm⁻¹, and number 117. The lowest one's kinetic energy is 60% O and 39% Pb, and the highest one's 100% O. With the field that a long polar wave brings, the polar vibrations reach 759 cm⁻¹ at most, so the highest frequency is still the 784 of one that isn't polar.", "The lowest frequency is too near zero to tell whether the crystal would distort, since for such a vibration a real one under 20 cm⁻¹ can't be told from an imaginary one."], "on_the_method": {"caveats": ["The lowest frequency is too near zero to tell whether the crystal would distort, since for such a vibration a real one under 20 cm⁻¹ can't be told from an imaginary one."]}}, "run_times": {"this_calculation": ["Our DFT code, revPBE+D3 DFPT Γ-point phonons, permittivity and Born charges with their ground state (40 atoms, 36 k-points, 192-point k-mesh for the field's response in a reduced basis): 49 min on 16 vCPUs (AMD EPYC)."]}}